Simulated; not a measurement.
{"material": "amorphous Co₅₀Fe₃₆B₁₄", "nominal_atomic_percent": {"B": 14.0, "Co": 50.0, "Fe": 36.0}, "how_its_cells_were_made": "The learned potential PET-OMat-S 1.0 cooled 4 melts of about 100 atoms (starting temperature 2700 to 2800 K) at 74 to 76 K/ps, with its pressure corrected to DFT's, to 45% of their starting temperature, and then to 300 K in a few ps. VASP, in r²SCAN at one k-point, with collinear spin from a ferromagnetic start, then relaxed each glass's atoms and volume at 0 K. So fast a quench leaves more disorder than a real glass has, and the composition may really crystallise or unmix.", "cell": "Number 2 of 4. One cell's values scatter about the glass's.", "atoms_in_the_cell": {"B": 14, "Co": 50, "Fe": 36}, "structure": {"method": "A learned potential's quench, relaxed in r²SCAN by VASP.", "cubic_cell_side_angstrom": 10.171, "positions_angstrom": {"B": [[7.54, 9.25, 2.78], [3.84, 2.72, 8.56], [6.89, 2.3, 1.63], [9.82, 4.06, 4.34], [0.03, 6.76, 8.98], [5.74, 0.08, 6.83], [9.28, 2.81, 8.46], [8.7, 5.4, 4.16], [0.08, 6.48, 7.13], [3.76, 3.94, 4.16], [3.95, 8.33, 0.98], [6.92, 3.74, 6.75], [2.28, 4.16, 0.71], [3.83, 10.16, 3.24]], "Co": [[2.63, 4.45, 8.83], [6.87, 5.54, 4.72], [3.03, 5.72, 4.86], [4.02, 1.94, 4.4], [0.69, 7.42, 1.89], [8.97, 1.81, 1.37], [0.83, 0.76, 1.22], [2.68, 9.52, 4.76], [2.04, 9.75, 7.16], [9.17, 9.31, 1.48], [2.37, 9.07, 2.08], [8.98, 0.94, 5.35], [0.01, 8.92, 5.51], [6.34, 8.16, 7.57], [7.55, 9.35, 4.79], [4.22, 4.79, 0.48], [7.98, 1.98, 7.28], [3.81, 5.85, 7.02], [2.97, 8.76, 9.44], [4.07, 0.65, 8.68], [8.79, 4.97, 6.32], [10.07, 4.74, 8.44], [10.04, 2.11, 3.72], [7.51, 2.34, 9.7], [6.54, 0.37, 8.71], [5.32, 4.04, 5.57], [5.24, 1.34, 2.49], [7.92, 3.16, 5.02], [8.43, 6.71, 8.12], [5.6, 2.25, 7.59], [2.8, 2.34, 0.1], [8.84, 4.27, 0.54], [6.07, 3.35, 3.37], [1.74, 3.62, 4.34], [2.71, 6.77, 0.69], [2.03, 7.47, 6.24], [5.48, 8.78, 9.84], [5.26, 2.2, 0.07], [2.3, 1.33, 2.9], [8.0, 8.69, 9.41], [10.03, 5.38, 2.6], [0.53, 2.84, 9.81], [0.85, 5.45, 0.32], [6.43, 7.59, 3.64], [3.87, 0.91, 6.41], [7.22, 7.95, 1.31], [6.28, 1.49, 5.4], [5.12, 9.58, 4.83], [7.7, 4.3, 8.51], [1.99, 2.17, 7.81]], "Fe": [[5.39, 9.16, 2.24], [0.61, 8.5, 10.11], [5.18, 6.73, 1.4], [0.03, 8.56, 7.81], [1.56, 1.32, 5.35], [1.5, 4.93, 6.76], [0.89, 3.26, 1.96], [0.05, 0.85, 7.33], [4.11, 8.67, 7.23], [6.73, 6.32, 9.71], [1.5, 7.63, 3.95], [3.29, 3.34, 6.34], [5.17, 4.35, 8.44], [5.07, 7.1, 5.48], [9.0, 7.61, 3.39], [4.96, 5.38, 3.28], [3.79, 0.38, 0.91], [3.68, 3.23, 2.19], [6.44, 5.86, 7.06], [9.01, 6.68, 0.53], [0.34, 6.02, 5.01], [2.0, 6.83, 8.45], [1.6, 0.43, 9.32], [8.29, 7.28, 5.82], [0.02, 3.07, 6.25], [8.1, 9.64, 7.11], [6.98, 0.28, 0.92], [2.38, 5.38, 2.6], [0.3, 9.92, 3.42], [9.17, 0.6, 9.44], [8.33, 3.59, 2.75], [7.49, 5.82, 2.3], [7.62, 1.13, 3.31], [3.89, 7.69, 3.35], [6.38, 4.21, 0.91], [4.43, 6.76, 9.06]]}}, "density": {"method": "The volume that VASP's r²SCAN gave after the learned potential's quench.", "known_error": "Against 31 measured amorphous metals it was 3% high on average, and its root-mean-square error in a change was 9%.", "g_per_cm3": 8.06}}